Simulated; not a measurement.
{"formula": "AuTeI", "space_group": "P2_1/c", "property": "relaxed structure and ground state", "method": {"name": "PBEsol", "program": "dft", "in_general": "The crystal is relaxed with density functional theory in a plane-wave PAW code, using PBEsol, a GGA functional, with spin. DFT starts from a learned potential's guess (PET-MAD or PET-OMat) where that lies near the starting structure, and from the starting structure too where the guess goes far. A few collinear magnetic orders are tried wherever a moment survives, and the relaxation keeps the starting symmetry unless such an order lowers it. All this is at 0 K, for perfectly ordered crystals, without zero-point energy, spin–orbit coupling, a Hubbard U or long-range dispersion forces.", "caveats": ["Spin–orbit coupling, which is left out, may narrow this gap. In our tests on 207 iodides, pooled over methods from PBE and r²SCAN to hybrids and G₀W₀, it took 0.2 eV off the gap in the median, and up to 0.5."]}, "structure": {"cell": {"a": 7.239, "b": 7.678, "c": 7.316, "beta": 105.91}, "sites": [["Au", "4e", 0.0357, 0.1363, 0.2683], ["Te", "4e", 0.1726, 0.6385, 0.9863], ["I", "4e", 0.3212, 0.0769, 0.1072]], "relaxed_in": "PBEsol", "starting_structure": "a measured one from the Crystallography Open Database", "before_relaxation": {"space_group": "P2_1/c", "cell": {"a": 7.313, "b": 7.624, "c": 7.255, "beta": 106.26}, "sites": [["Au", "4e", 0.0346, 0.1395, 0.263], ["Te", "4e", 0.172, 0.6301, 0.991], ["I", "4e", 0.3242, 0.0857, 0.1108]]}}, "values": {"volume_Å3_per_atom": 32.59, "density_g_per_cm3": 7.67, "formation_energy_eV_per_atom": -0.102, "band_gap_eV": 0.9, "least_direct_gap_eV": 0.97, "magnetic_order": "none"}, "measured": ["Measured at an unlisted temperature: a = 7.313 Å, b = 7.624 Å, c = 7.255 Å and β = 106.26° (Fenner and Mootz, Journal of Solid State Chemistry, 1978; COD 1510182). The relaxed volume is 0.7% larger. In the measured cell, the relaxed fractional coordinates put every atom within 0.08 Å of its measured place."], "notes_on_the_results": {"notes": ["Relaxed AuTeI: space group P2_1/c, 12 atoms in the primitive cell, 32.59 Å³ per atom, 7.67 g/cm³", "Neighbours: Au has 3 Te (1 at 2.64, 1 at 2.67 and 1 at 2.68 Å) and 3 I (1 at 2.68, 1 at 3.53 and 1 at 3.61 Å) [AuTe₃I square, angles 78 to 99°]. Te has 3 Au (1 at 2.64, 1 at 2.67 and 1 at 2.68 Å). I has 3 Au (1 at 2.68, 1 at 3.53 and 1 at 3.61 Å). The shortest Au–Au distance is 3.87 Å.", "The strongest bonds, judged by their lengths, form layers, and the shortest contact between those is I–I at 3.58 Å.", "DFT ends in this structure both from the starting structure and from a learned potential's guess.", "Formation energy: −0.102 eV per atom, from fcc Au (space group Fm-3m), trigonal Te (space group P3_121) and solid I₂ (space group Cmce).", "Magnetism: no moments survive from a start with parallel spins.", "Band gap (PBEsol): 0.90 eV, indirect, from a point near k = (0, 0.17, 0) to a point near k = (0, 0.4, 0). At their nearest, the two edges' k-points lie 0.19 Å⁻¹ apart. The least direct gap is 0.97 eV, at a point near k = (0.03, 0.37, −0.07). Spin–orbit coupling, which is left out, may narrow this gap. In our tests on 207 iodides, pooled over methods from PBE and r²SCAN to hybrids and G₀W₀, it took 0.2 eV off the gap in the median, and up to 0.5. Here k is in the reciprocal axes of the conventional cell."]}, "run_times": {"this_calculation": ["PBEsol single point, 4 runs (12 atoms): from 15 s (3×3×3 k-mesh, spin-polarised) to 77 s (128 k-points) on 4 vCPUs, summing to 3.8 min.", "PBEsol relaxation, 2 runs (12 atoms): 7 s (5×5×5 k-mesh, 2 steps) and 25 s (48 k-points, 12 steps) on 16 vCPUs (AMD EPYC).", "PBEsol relaxation, 2 runs (12 atoms, 30 k-points): 16 s (7 steps) and 73 s (5 steps) on 4 vCPUs.", "PBEsol single point with band energies, 2 runs (12 atoms, 60 k-points): 11 s (bands at 114 k-points) and 11 s (bands at 74 k-points) on 16 vCPUs (Intel Xeon).", "PBEsol single point with band energies (12 atoms, 60 k-points, bands at 17 k-points): 11 s on 4 vCPUs (AMD EPYC).", "Together these used 36 vCPU-minutes."]}}